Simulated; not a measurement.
{"formula": "Ba2NpHfO6", "space_group": "C2/m", "property": "orbital make-up of the electronic states", "method": {"name": "r²SCAN+U (U = 1 eV on Np), with Löwdin's projections of the states", "program": "dft", "known_error": "We haven't tested it with a U on an f shell, and without a U another choice of orbitals often changes a share by 10 to 60% of itself, and typically moves a centre by 0.1 eV, or by 0.3 for an early metal's d and 0.7 for a metal's p."}, "notes": ["The DFT code projects the states on free atoms' orbitals, made orthogonal by Löwdin's method, and our own script averages over energy, so counts and shares are approximate.", "A shell's centre is the mean energy of the middle 80% of its filled states, over all its element's atoms, and its marks are the means around their 10% and 90% points. Its count includes its share of the bonds, so a formally empty shell has one too.", "What a shell has below the lowest energy that is counted, as in the 2s bands of N, O and F, is left out, so its count can be short.", "Energies are from the valence-band top, and states are counted down to −12 eV, or −17 for Ba 5p. A shell may have gaps between its marks, so its centre is a mean and needn't be a level. Weight in a distant band can pull a mark far out, and the centre too.", "The U lowers the filled states of the shell that it acts on and raises the empty ones, so these figures depend on its size.", "In reality the 5f states of Np are much changed by spin–orbit coupling and by correlation, which are left out, so their figures are only a rough guide.", "The shares of the highest filled and the lowest empty state are means over any states that are degenerate with them. Those within 0.3 eV can differ, since a flatter band nearby can outweigh that state.", "The rest of the states lies in shells that aren't named, such as most elements' outer s, or in no orbital, as between the atoms. Most metals' empty p shells aren't projected on, so their neighbours' counts and shares take in part of that weight.", "The empty d shell of Ba is projected on for the shares, and not for the counts.", "The d shells of Ba and Np are wide enough to take in part of the neighbours' states, so their weight in the filled states can be too high.", "These states are calculated without spin–orbit coupling, which would split Ba 5p and Hf 5d.", "The remaining notes are on the crystal's structure and ground state.", "The ground state's moments on neptunium are the spins alone, without the orbital moments that spin–orbit coupling brings. The real moments on neptunium, and their order, may be quite different, or they may vanish.", "With spin–orbit coupling a gap in r²SCAN+U is usually too narrow, so it needn't be nearer the real one than the gap without.", "r²SCAN+U can choose the wrong magnetic order, or give one to a crystal that really has none."], "caution": "The crystal's structure or ground state is in some doubt; see the notes after the results.", "values": {"filled_shells": {"Ba 5p": {"electrons_per_atom": 5.9, "centre_eV": -12.23, "lower_mark_eV": -12.4, "upper_mark_eV": -11.5}, "Np 6d": {"electrons_per_atom": 1.5, "centre_eV": -3.85, "lower_mark_eV": -4.9, "upper_mark_eV": -2.8}, "Np 5f": {"electrons_per_atom": 3.8, "centre_eV": -0.9, "lower_mark_eV": -3.3, "upper_mark_eV": -0.1}, "Hf 5d": {"electrons_per_atom": 1.7, "centre_eV": -4.04, "lower_mark_eV": -4.8, "upper_mark_eV": -3.0}, "O 2p": {"electrons_per_atom": 5.0, "centre_eV": -3.08, "lower_mark_eV": -4.6, "upper_mark_eV": -1.9}}, "shares_within_0.3_eV_of_the_valence_band_top_percent": {"Np 5f": 82, "O 2p": 15, "Ba 5d": 1, "Hf 5d": 1, "the rest": 1}, "shares_within_0.3_eV_of_the_conduction_band_bottom_percent": {"Np 5f": 87, "O 2p": 6, "Ba 5d": 3, "Hf 5d": 2, "the rest": 2}, "shares_of_the_highest_filled_state_percent": {"Np 5f": 77, "O 2p": 21, "Ba 5d": 1, "the rest": 1}, "shares_of_the_lowest_empty_state_percent": {"Np 5f": 96, "Ba 5d": 3, "the rest": 1}}, "structure": {"cell": {"a": 10.496, "b": 6.067, "c": 6.102, "beta": 125.39}, "sites": [["Ba", "4i", 0.2494, 0, 0.7459], ["Np", "2a", 0, 0, 0], ["Hf", "2d", 0, 0.5, 0.5], ["O", "4i", 0.2588, 0, 0.2017], ["O", "8j", 0.0303, 0.2577, 0.2896]], "relaxed_in": "r²SCAN+U (U = 1 eV on Np)", "starting_structure": "a calculated one from the Open Quantum Materials Database"}, "ground_state": {"method": "r²SCAN+U", "program": "dft", "energy_above_hull_meV_per_atom": 14, "magnetic_order": "antiferromagnetic"}, "notes_on_the_results": {"notes": ["The highest energy at which Ba 5p holds most of the states is −12.00 eV, and the next band begins 0.80 eV above that.", "The remaining notes are on the crystal's structure and ground state.", "The crystal's relaxation began in space group P-1 with 10 atoms in the primitive cell, and ended within 0.03 Å of the higher symmetry of space group C2/m.", "The electrons with a U may settle in several states, and this is the lowest that a search found in this cell."]}, "run_times": {"this_property": ["r²SCAN+U single point with density of states, 2 runs (20 atoms, 75 k-points, 726-point k-mesh for the density of states, spin-polarised): 6.0 to 6.2 min each on 16 vCPUs (Intel Xeon).", "Of these, the runs added for the analysis of the shells (methods run: r²SCAN+U) used 98 vCPU-minutes.", "Of these, the runs added for the analysis of the band edges (methods run: r²SCAN+U) used 96 vCPU-minutes.", "A calculation may also rest on runs that weren't added for it."]}}